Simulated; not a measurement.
{"formula": "Ba3TiS5", "space_group": "I4/mcm", "property": "Seebeck coefficient against doping and temperature", "of": {"carriers": "electrons"}, "method": {"name": "Boltzmann equation at a constant relaxation time, on HSE06's bands with spin–orbit coupling, as our own script fitted them to its levels and r²SCAN's", "program": "The DFT code and BoltzTraP2 26.3.1"}, "notes": ["BoltzTraP2 interpolated the bands from 83 k-points that symmetry leaves distinct, and misses further points near the edges by about 3 meV.", "Each mass is that of one parabolic band with as many electrons and the same conductivity or Seebeck coefficient.", "The values without an axis are for grains of all orientations side by side.", "While one sign of carrier conducts, the coefficient depends on how the relaxation time changes with energy, and not on its length. The second set of values has scattering in proportion to the density of states, which in doped crystals missed measurements by more, nearly always falling short, and sometimes had the wrong sign.", "The highest power factor is sought among the dopings of 10¹⁷ to 10²¹ per cm³ that give the coefficient the carriers' own sign, and leave the Fermi level within 0.5 eV of the gap.", "Doping only moves the Fermi level in the static crystal's bands, which is crude at 10²¹ per cm³. Phonon drag and polarons are left out, and whether the crystal can be so doped or so heated isn't calculated.", "The remaining notes are on the crystal's structure and ground state.", "The gap in r²SCAN+rVV10 is typically 20 to 30% too narrow, by our tests."], "caution": "Some of these results are doubtful; see the notes after them.", "values": {"net_doping_per_cm3": [1e+18, 1e+19, 1e+20, 1e+21], "seebeck_coefficient_microvolt_per_K": {"300 K": [-580, -383, -204, -71], "600 K": [-680, -482, -287, -98], "900 K": [-714, -516, -318, -118]}, "seebeck_coefficient_with_scattering_by_density_of_states_microvolt_per_K": {"300 K": [-499, -304, -128, -55], "600 K": [-612, -414, -225, -74], "900 K": [-668, -470, -275, -96]}, "seebeck_coefficient_by_axis_microvolt_per_K": {"a": {"300 K": [-571, -375, -196, -69], "600 K": [-676, -478, -283, -101], "900 K": [-714, -516, -318, -122]}, "c": {"300 K": [-589, -392, -212, -72], "600 K": [-684, -486, -290, -95], "900 K": [-714, -516, -317, -114]}}, "conductivity_over_relaxation_time_1e18_per_ohm_m_s": {"300 K": [0.017, 0.17, 1.6, 15], "600 K": [0.015, 0.15, 1.5, 13], "900 K": [0.013, 0.13, 1.3, 11]}, "conductivity_over_relaxation_time_by_axis_1e18_per_ohm_m_s": {"a": {"300 K": [0.013, 0.13, 1.2, 10], "600 K": [0.011, 0.11, 1.1, 9.3], "900 K": [0.0095, 0.095, 0.93, 7.9]}, "c": {"300 K": [0.024, 0.24, 2.4, 24], "600 K": [0.022, 0.22, 2.2, 20], "900 K": [0.02, 0.2, 1.9, 16]}}, "fermi_level_above_the_conduction_band_bottom_eV": {"300 K": [-0.1, -0.04, 0.03, 0.16], "600 K": [-0.27, -0.15, -0.03, 0.14], "900 K": [-0.47, -0.29, -0.11, 0.12]}, "conductivity_mass_in_electron_masses": {"300 K": [1.7, 1.7, 1.7, 1.9], "600 K": [1.9, 1.9, 1.9, 2.2], "900 K": [2.2, 2.2, 2.2, 2.6]}, "seebeck_mass_in_electron_masses": {"300 K": [1.9, 2.0, 2.1, 2.4], "600 K": [2.1, 2.1, 2.1, 1.8], "900 K": [1.8, 1.8, 1.8, 1.5]}, "highest_power_factor_over_relaxation_time_1e10_W_per_m_K2_s": {"300 K": 9.5, "600 K": 17, "900 K": 19}, "doping_at_that_power_factor_per_cm3": {"300 K": 5e+20, "600 K": 4e+20, "900 K": 4e+20}, "seebeck_coefficient_at_that_power_factor_microvolt_per_K": {"300 K": -111, "600 K": -172, "900 K": -189}, "gap_of_these_bands_eV": 2.21}, "structure": {"cell": {"a": 8.421, "c": 13.869}, "sites": [["Ba", "4a", 0, 0, 0.25], ["Ba", "8h", 0.1612, 0.6612, 0], ["Ti", "4b", 0, 0.5, 0.25], ["S", "4c", 0, 0, 0], ["S", "16l", 0.1492, 0.6492, 0.3478]], "relaxed_in": "r²SCAN+rVV10", "starting_structure": "a measured one from the Crystallography Open Database"}, "ground_state": {"method": "r²SCAN+rVV10", "program": "dft", "energy_above_hull_meV_per_atom": 0, "magnetic_order": "none"}, "notes_on_the_results": {"notes": ["The bands are r²SCAN's, corrected by a fit to HSE06's own levels at 34 k-points. Near the edges the fit misses a point that is left out of it by about 4 meV, on average.", "The bands have a gap of 2.21 eV, against a gap of 1.68 eV in r²SCAN with spin–orbit coupling.", "Within 0.3 eV of their bottom, the conduction bands have minima at the zone-boundary point k = (0, 0, 1) (one valley). Here k is in the reciprocal axes of the conventional cell. Valleys with a barrier of under 15 meV between them count as one."], "on_the_method": {"known_error": "In our only tests with gaps over 1 eV in r²SCAN, on three oxides and TiCoSb, whose gaps reach 2.2 eV, it fell short of all 14 measured coefficients, typically by a third."}}, "run_times": {"this_property": ["r²SCAN single point, 2 runs (18 atoms): 11 s (3×3×3 k-mesh) and 15 s (75 k-points) on 4 vCPUs (AMD EPYC).", "r²SCAN single point with band energies (18 atoms, 3×3×3 k-mesh, bands at 38 k-points): 11 s on 16 vCPUs (AMD EPYC).", "r²SCAN single point with band energies (18 atoms, 3×3×3 k-mesh, bands at 17 k-points): 19 s on 4 vCPUs (AMD EPYC).", "r²SCAN+SOC single point with band energies, 4 runs (18 atoms, 3×3×3 k-mesh): from 15 s (bands at 4 k-points) to 61 s (bands at 70 k-points) on 16 vCPUs (AMD EPYC), summing to 2.2 min.", "Gaussian-process model of a hybrid's correction to the bands, 3 runs: 2 s each on 4 vCPUs (AMD EPYC), summing to 6 s.", "HSE06+SOC single point with band energies, 2 runs (18 atoms, 2×2×2 k-mesh, light settings): 1.9 min (bands at 12 k-points) and 3.0 min (bands at 18 k-points) on 32 vCPUs (AMD EPYC).", "BoltzTraP2, band interpolation and Boltzmann transport (18 atoms, 18 bands, 83 irreducible k-points): 4 s on 4 vCPUs (AMD EPYC).", "BoltzTraP2, band interpolation and search for valleys (18 atoms, 18 bands, 83 irreducible k-points): 3 s on 4 vCPUs (AMD EPYC).", "Together these used 3.3 vCPU-hours."]}}